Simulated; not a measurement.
{"formula": "MgPd3Au", "space_group": "C2/c", "property": "Mössbauer parameters", "of": {"nucleus": "197Au"}, "method": {"name": "r²SCAN", "program": "dft", "known_error": "Those of linear gold(I) were 11 to 38% too small, and those of square-planar gold(III) up to 1.9 mm/s off, most of all where the measured one is near zero."}, "notes": ["Spin–orbit coupling is left out, which can move the gradients at and beside Au. In our tests it moved some heavy elements' by next to nothing, and Bi's in Bi₂Se₃ by over half."], "structure": {"cell": {"a": 4.806, "b": 14.185, "c": 4.815, "beta": 107.31}, "sites": [["Mg", "4e", 0, 0.1481, 0.25], ["Pd", "4e", 0, 0.5495, 0.25], ["Pd", "4e", 0, 0.7482, 0.25], ["Pd", "4e", 0, 0.9479, 0.25], ["Au", "4e", 0, 0.3507, 0.25]], "relaxed_in": "r²SCAN", "starting_structure": "a calculated one from the Alexandria database"}, "values": {"sites": {"Au": {"isomer_shift_mm_per_s": null, "quadrupole_splitting_mm_per_s": -1.0, "Vzz_1e21_V_per_m2": -8.99, "asymmetry": 0.56, "Vzz_axis": "at 46° to its shortest bond (to Pd)"}}}, "ground_state": {"method": "r²SCAN", "program": "dft", "energy_above_hull_meV_per_atom": 10, "magnetic_order": "none"}, "notes_on_the_results": {"notes": ["The parameters are for atoms at rest. Velocities are for the γ ray of 77.3 keV. The splitting has the sign of eQVzz, for the ground level's tabulated quadrupole moment Q of +547 mb (Stone, IAEA, INDC(NDS)-0833, 2021).", "At Au the isomer shift comes out as +2.09 mm/s.", "By Löwdin's projections in the DFT code, Au's d orbitals hold 9.75 electrons, and dxy + dx²−y² − (dxz + dyz)/2 − dz² is +0.01, with z along the axis of Vzz. These counts move charge from anions to cations, so they compare only between sites with like neighbours, and to about 0.03 electron. A positive imbalance makes Vzz more positive, but uneven p orbitals, which aren't counted, often outweigh it.", "The isomer shift is against a source in Pt, from the density at the nucleus by a straight line that is fitted to the measured shifts of 12 sites. It misses those by nearly a fifth of their range, so the shift isn't given as a value."]}, "run_times": {"this_property": ["r²SCAN single point with electric field gradients (10 atoms, 2,592 k-points): 2.1 min on 16 vCPUs (Intel Xeon).", "r²SCAN single point with electric field gradients on a coarser k-mesh as a check (10 atoms, 1,440 k-points): 51 s on 16 vCPUs (Intel Xeon).", "r²SCAN single point (10 atoms, 600 k-points): 21 s on 16 vCPUs (AMD EPYC).", "Together these used 53 vCPU-minutes."]}}